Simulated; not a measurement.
{"formula": "Zr6C2O3N", "space_group": "C2/m", "property": "relaxed structure and formation energy", "method": {"name": "r²SCAN", "program": "dft", "known_error": "On compounds other than oxides and halides in our tests, it missed measured formation enthalpies by 0.06 eV per atom and volumes by 1.6% on average. Its competing phases and elements may have used any of our builds. Put on one zero, their energies agreed within 0.13 meV per atom in nine of ten, but about one magnetic run in fifty ended in another state."}, "notes": ["A learned potential took the relaxation's first steps, and DFT finished it. No distortion of lower symmetry was looked for, except any that an order of spins or orbitals brings, so the crystal may be unstable against one.", "The hull is built from a list of measured and predicted phases of these elements, in the same method. Most of those were relaxed by a learned potential and then loosely by DFT, which in a few left the potential's cell as it was.", "In our tests the cohesive energies of 22 transition metals missed by 0.4 eV per atom on average, and a compound carries its elements' errors in proportion.", "The states at the Fermi level are averaged over about 0.1 eV.", "A label such as Zr1 counts that element's sites, in the structure's order.", "The formation energy is relative to ω-Zr (lower in r²SCAN than its usual form), graphite, O₂ molecules and N₂ molecules.", "Our list of phases has no other structure of this formula, so none was compared."], "values": {"formation_energy_eV_per_atom": -2.083, "energy_above_hull_meV_per_atom": 66, "cohesive_energy_eV_per_atom": 7.31, "band_gap_eV": 0.0, "states_at_fermi_level_per_eV_per_atom": 0.31, "unenhanced_sommerfeld_coefficient_mJ_per_K2_per_mol_of_atoms": 0.74, "density_g_per_cm3": 7.02, "volume_Å3_per_atom": 12.48, "magnetic_order": "none", "dimensions_of_bonding": 3, "is_polar": false, "nearest_neighbours_Å": {"Zr–C": 2.25, "Zr–N": 2.26, "Zr–O": 2.37}, "neighbours": {"Zr1": "2 C at 2.25 Å, 1 N at 2.26 Å and 3 O (1 at 2.38 and 2 at 2.40 Å) [ZrC₂NO₃ octahedron, angles 86 to 93°]", "Zr2": "2 C at 2.25 Å, 1 N at 2.27 Å and 3 O (1 at 2.37 and 2 at 2.39 Å) [ZrC₂NO₃ octahedron, angles 86 to 93°]", "C": "6 Zr at 2.25 Å", "O1": "6 Zr (2 at 2.38 and 4 at 2.39 Å)", "O2": "6 Zr (2 at 2.37, 2 at 2.39 and 2 at 2.40 Å)", "N": "6 Zr (2 at 2.26 and 4 at 2.27 Å)"}, "shortest_distances_of_other_pairs_Å": {"Zr–Zr": 3.09}, "lowest_mixture_of_other_formulas": [{"formula": "Zr6C3N2", "space_group": "C2/m", "share_of_atoms": 0.458, "formation_energy_eV_per_atom": -1.358, "structure_is_by_analogy": true}, {"formula": "ZrO", "space_group": "P-62m", "share_of_atoms": 0.222, "formation_energy_eV_per_atom": -2.905, "structure_is_by_analogy": true}, {"formula": "ZrO2", "space_group": "P2_1/c", "share_of_atoms": 0.167, "formation_energy_eV_per_atom": -3.742, "structure_is_from": "the Materials Project"}, {"formula": "Zr6C3O2", "space_group": "C2/m", "share_of_atoms": 0.153, "formation_energy_eV_per_atom": -1.685, "structure_is_from": "Alexandria"}], "energy_above_that_mixture_meV_per_atom": 66}, "structure": {"cell": {"a": 5.663, "b": 9.807, "c": 5.715, "beta": 109.3}, "sites": [["Zr", "4i", 0.241, 0, 0.2286], ["Zr", "8j", 0.2443, 0.3321, 0.2294], ["C", "4g", 0, 0.1666, 0], ["O", "2c", 0, 0, 0.5], ["O", "4h", 0, 0.332, 0.5], ["N", "2b", 0, 0.5, 0]], "relaxed_in": "r²SCAN", "before_relaxation": {"source": "a calculated one from the Alexandria database", "space_group": "C2/m", "cell": {"a": 5.7, "b": 9.863, "c": 5.77, "beta": 109.33}, "sites": [["Zr", "4i", 0.2418, 0, 0.2285], ["Zr", "8j", 0.2441, 0.3325, 0.2288], ["C", "4g", 0, 0.1665, 0], ["O", "2c", 0, 0, 0.5], ["O", "4h", 0, 0.3309, 0.5], ["N", "2b", 0, 0.5, 0]]}}, "notes_on_the_results": {"notes": ["Through its 2 C, 3 O and 1 N, each Zr shares edges with 12 Zr, and corners with 6 Zr (Zr–C/N/O–Zr 179 to 180°).", "No lower state came from starting with parallel spins."]}, "run_times": {"relaxation_and_ground_state": ["The learned potential PET-MAD, first guess at the structure, which DFT may not use (12 atoms): 12 s on 4 vCPUs (AMD EPYC).", "r²SCAN single point, 2 runs (12 atoms): 12 s (240 k-points, light settings) and 21 s (63 k-points, spin-polarised) on 4 vCPUs (AMD EPYC).", "r²SCAN single point, 3 runs (12 atoms): from 8 s (240 k-points, spin-polarised, light settings) to 13 s (576 k-points) on 16 vCPUs (AMD EPYC), summing to 32 s.", "r²SCAN relaxation, 2 runs (12 atoms): 14 s (256 k-points, 5 steps) and 19 s (576 k-points, 4 steps) on 16 vCPUs (AMD EPYC).", "r²SCAN single point with band energies (12 atoms, 288 k-points, bands at 454 k-points): 20 s on 16 vCPUs (AMD EPYC).", "Together these used 26 vCPU-minutes."]}}